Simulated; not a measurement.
{"formula": "Na2Cr3Te2Se4", "space_group": "C2/m", "property": "electric field gradients and quadrupole couplings", "method": {"name": "r²SCAN", "program": "dft", "known_error": "In our tests on 74 crystals, none a known magnet or with a U, 83 quadrupole couplings lay typically 10% from the measured ones, but small ones can be far off, and in four salts with nearly degenerate d orbitals Fe's Mössbauer splittings were mostly 1.6 to 3 times too large."}, "notes": ["The gradients are for atoms at rest. Vzz is the tensor's principal value of largest size. A coupling is the size of eQVzz/h, for the isotope's tabulated quadrupole moment Q (Stone, IAEA, INDC(NDS)-0833, 2021). A site's number counts its element's sites in the structure's order.", "Spin–orbit coupling is left out, which can move the gradients at and beside Te. In our tests it moved some heavy elements' by next to nothing, and Bi's in Bi₂Se₃ by over half.", "The gradients are those of the magnetic state, whose order, uneven filling of the orbitals or slight distortion can give a site a gradient or an asymmetry that the structure's symmetry forbids. Where it makes a site's atoms differ, the largest is given. An NQR line leaves out the hyperfine field of that order, which would split it.", "The remaining notes are on the crystal's structure and ground state.", "Without a U, r²SCAN can turn an insulating sulfide or selenide with moments into a metal, as r²SCAN did GaV₄S₈ in our tests, though most such metals had no gap in HSE06 either.", "r²SCAN can give a metal moments that are too large, or that the real one lacks, and can choose the wrong order."], "caution": "Some of these results are doubtful; see the notes after them.", "structure": {"cell": {"a": 6.501, "b": 11.159, "c": 7.356, "beta": 102.9}, "sites": [["Na", "4g", 0, 0.1951, 0], ["Cr", "2c", 0, 0, 0.5], ["Cr", "4h", 0, 0.3266, 0.5], ["Te", "4i", 0.2819, 0, 0.2724], ["Se", "8j", 0.2186, 0.1644, 0.693]], "relaxed_in": "r²SCAN", "starting_structure": "a calculated one, made by putting other elements into a structure from the Materials Project or the Crystallography Open Database and relaxing it with the learned potential PET-OMat"}, "values": {"sites": {"Na": {"Vzz_1e21_V_per_m2": -0.51, "asymmetry": 0.42, "Vzz_axis": "at 25° to its shortest bond (to Se)", "isotope": "23Na", "quadrupole_coupling_size_MHz": 1.28, "highest_NQR_line_MHz": 0.659}, "Cr1": {"Vzz_1e21_V_per_m2": -0.4, "asymmetry": 0.02, "isotope": "53Cr", "quadrupole_coupling_size_MHz": 1.44, "highest_NQR_line_MHz": 0.719}, "Cr2": {"Vzz_1e21_V_per_m2": 0.58, "asymmetry": 0.75, "isotope": "53Cr", "quadrupole_coupling_size_MHz": 2.12, "highest_NQR_line_MHz": 1.15}, "Te": {"Vzz_1e21_V_per_m2": -12.8, "asymmetry": 0.25}, "Se": {"Vzz_1e21_V_per_m2": -8.13, "asymmetry": 0.04}}}, "ground_state": {"method": "r²SCAN", "program": "dft", "energy_above_hull_meV_per_atom": 42, "magnetic_order": "ferromagnetic", "kind_of_order_is_decided_in_this_method": false}, "notes_on_the_results": {"notes": ["At Cr1, Cr2, Te and Se, a coarser mesh of k-points may change the gradient by up to a quarter, or by 0.04 × 10²¹ V/m² where it is small.", "The remaining notes are on the crystal's structure and ground state.", "The magnetic order is undecided, since the lowest states are too close to rank with confidence."]}, "run_times": {"this_property": ["r²SCAN single point with electric field gradients, 2 runs (11 atoms, spin-polarised): 66 s (360 k-points) and 2.3 min (800 k-points) on 16 vCPUs (Intel Xeon)."]}}